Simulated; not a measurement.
{"formula": "CsHF2", "space_group": "I4/mcm", "property": "electric field gradients and quadrupole couplings", "method": {"name": "r²SCAN", "program": "dft", "known_error": "In our tests on 74 crystals, 83 quadrupole couplings of various elements lay typically 10% from the measured ones, and within 25% four times in five, though small ones can be far off."}, "notes": ["The gradients are for atoms at rest. Vzz is the tensor's principal value of largest size. A coupling is the size of eQVzz/h, for the isotope's tabulated quadrupole moment Q (Stone, IAEA, INDC(NDS)-0833, 2021).", "Our tests had no ²H.", "The remaining notes are on the crystal's structure and ground state.", "The gap of a halide in r²SCAN is typically 25 to 35% too narrow, by our tests."], "structure": {"cell": {"a": 6.116, "c": 7.815}, "sites": [["Cs", "4a", 0, 0, 0.25], ["H", "4d", 0, 0.5, 0], ["F", "8h", 0.1316, 0.6316, 0]], "relaxed_in": "r²SCAN", "starting_structure": "a calculated one from the Materials Project"}, "values": {"sites": {"Cs": {"Vzz_1e21_V_per_m2": -3.34, "asymmetry": 0.0, "Vzz_axis": "along c", "isotope": "133Cs", "quadrupole_coupling_size_MHz": 0.277, "highest_NQR_line_MHz": 0.059}, "H": {"Vzz_1e21_V_per_m2": 0.77, "asymmetry": 0.04, "isotope": "2H", "quadrupole_coupling_size_MHz": 0.054, "highest_NQR_line_MHz": 0.041}, "F": {"Vzz_1e21_V_per_m2": 10.1, "asymmetry": 0.05}}}, "ground_state": {"method": "r²SCAN", "program": "dft", "energy_above_hull_meV_per_atom": 0, "magnetic_order": "none"}, "run_times": {"this_property": ["r²SCAN single point with electric field gradients (8 atoms, 7×7×7 k-mesh): 4 s on 4 vCPUs (AMD EPYC)."]}}